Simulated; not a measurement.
{"formula": "La6Ga2Bi", "space_group": "Immm", "property": "magnetic ground state among collinear orders", "method": {"name": "r²SCAN", "program": "dft", "known_error": "On metals with no moment on V to Ni or in an f shell in our tests, it told rightly whether a magnet has a net moment or is an antiferromagnet in 4 of 7, gave moments to 7 of 18 that have no magnetic order, and made weak magnets' moments several times too large. Its competing phases and elements may have used any of our builds. Put on one zero, their energies agreed within 0.13 meV per atom in nine of ten, but about one magnetic run in fifty ended in another state."}, "notes": ["The moments are spins alone, and a site's is that within a sphere whose radius is about 0.4 of its atom's shortest bond.", "A label such as La1 counts that element's sites, in the structure's order.", "The values with spin–orbit coupling rest on a further run, with no atom moved and the spins started along c. All the others leave it out.", "The polarisation is averaged over about 0.1 eV."], "caution": "Some of these results are doubtful; see the notes after them.", "structure": {"cell": {"a": 9.911, "b": 10.447, "c": 11.334}, "sites": [["La", "8l", 0, 0.2951, 0.238], ["La", "8m", 0.2062, 0, 0.178], ["La", "8n", 0.2836, 0.3065, 0], ["Ga", "4g", 0, 0.1276, 0], ["Ga", "4i", 0, 0, 0.3855], ["Bi", "2b", 0, 0.5, 0.5], ["Bi", "2d", 0.5, 0, 0.5]], "relaxed_in": "r²SCAN", "starting_structure": "a calculated one from the Alexandria database"}, "values": {"magnetic_order": "ferromagnetic", "kind_of_order_is_decided_in_this_method": false, "net_moment_μB_per_formula_unit": 3.02, "magnetisation_T": 0.12, "site_moments_μB": {"La1": 0.24, "La2": 0.17, "La3": 0.23, "Bi1": -0.09, "Bi2": -0.05}, "spin_polarisation_at_fermi_level_percent": 34, "with_spin_orbit": {"sizes_of_spin_moments_μB": {"La": 0.21}, "net_spin_moment_μB_per_formula_unit": 3.0}, "without_it_on_the_same_k_points": {"sizes_of_spin_moments_μB": {"La": 0.21}, "net_spin_moment_μB_per_formula_unit": 2.96}, "list_of_orders": [{"order": "parallel spins", "energy_meV_per_magnetic_atom": 0}, {"order": "spins opposed in all of the La1–La2 pairs at 3.76 Å, none of the La1–La1 pairs at 4.28 Å, all at 5.05 Å and none at 5.39 Å", "energy_meV_per_magnetic_atom": 4.5}, {"order": "spins opposed in none of the La1–La1 pairs at 4.28 Å, none at 5.05 Å and all at 5.39 Å (0.2 μB on only 1/3 of the La)", "energy_meV_per_magnetic_atom": 13.4}]}, "ground_state": {"method": "r²SCAN", "program": "dft", "energy_above_hull_meV_per_atom": 66}, "notes_on_the_results": {"notes": ["By their coarse meshes of k-points, the list's energies can be several meV off.", "The magnetic order is undecided, since the lowest states are too close to rank with confidence. One of them has opposed spins and no net moment, and the values are for another. DFT often gives a metal weak moments that the real one lacks, so this one's may not be real.", "This is the lowest state found from 23 collinear starts. The list's distances and energies, per La, are from rougher runs with fewer k-points, on the structure relaxed from parallel spins. With the two compared states relaxed and with the full k-points, the best other state lies 2.8 meV per La higher. The list leaves out further states, from +13.4 up."]}}